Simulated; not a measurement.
{"material": "amorphous Si₆₆Al₂₂La₁₂ oxide", "family": "silicate glasses and oxynitrides", "design": {"base": "Si", "second": "La", "second_percent": 12, "third": "Al", "third_percent": 22, "fourth": null, "fourth_percent": 0, "nitrogen": 0}, "nominal_atomic_percent": {"Al": 7.77, "La": 4.24, "O": 64.66, "Si": 23.32}, "method": "One cell of this glass, which learned potentials quenched from the melt and DFT then relaxed. One cell's values scatter about the glass's. Springs kept the hot anions from pairing. So fast a quench leaves more disorder than a real glass has, and the composition may really crystallise or unmix. VASP then calculated the cells in r²SCAN+rVV10 at one k-point, without spin. A cell counts as relaxed if no force is over 0.15 eV/Å. A learned potential proposes how the ions follow a strain or a field, and directions in which it slides are pinned. That can leave one cell's modulus a fifth too high. The moduli are Voigt's averages, an upper bound. Neighbours are counted within 1.32 times the cation's usual distance to its three nearest anions, and their means are over the cations. The mean bond length averages each kind of bond's median. The formation energy is from the elements' crystals and molecules, whose runs had their own cutoff and k-meshes, with no correction. The electrons' responses are plain r²SCAN's. The spectrum is of independent electrons on a finer mesh, with the empty bands raised by HSE06's shift. Tauc's line is fitted where α is 30,000 to 200,000 per cm, and no gap is given where it ends well below the cells' lowest transitions. The index is at 633 nm, from ε∞ in a finite field, with that spectrum's dispersion.", "check_against_measurements": {"summary": "Against measurements on dense films and bulk glasses of oxides and oxynitrides, this method's mean error, and its root-mean-square error in a change, were: density 1% low and 5% (45 cases); Young's modulus 18% low and 21% (29 cases); index 1% high and 3% (34 cases); dielectric constant κ 3% low and 37% (76 cases); Tauc gap 13% low and 23% (31 cases, and 1 with no value). Over amorphous materials of all sorts, they were 1% high and 2% for 50 bond lengths, and 1% high and 13% for 53 coordination numbers. No formation energy or thermal conductivity was compared.", "properties": {"density": {"bar": "met", "least_change_taken_as_resolved": "12%"}, "Young's modulus": {"bar": "missed, with an error in a change of 21% (23% among films), against a bar of 11% and 64% for predicting no change", "least_change_taken_as_resolved": "26%"}, "refractive index": {"bar": "missed, with an error in a change of 4.1% among films, against a bar of 3.5% and 19% for predicting no change", "least_change_taken_as_resolved": "7%"}, "dielectric constant κ": {"bar": "missed, with an error in a change of 37% (45% among films), against a bar of 15% and 90% for predicting no change", "least_change_taken_as_resolved": "57%"}, "Tauc gap": {"bar": "missed, with an error in a change of 23%, against a bar of 9% and 39% for predicting no change", "least_change_taken_as_resolved": "26%"}, "mean bond length": {"bar": "missed, with an error in a change of 2.7% among films, against a bar of 2% and 22% for predicting no change", "least_change_taken_as_resolved": "4%"}, "mean coordination number": {"bar": "missed, with an error in a change of 13% (15% among films), against a bar of 10% and 69% for predicting no change", "least_change_taken_as_resolved": "17%"}}}, "atoms_in_the_cell": {"Al": 8, "La": 4, "O": 66, "Si": 24}, "density_g_per_cm3": 2.958, "youngs_modulus_gpa": 82.321, "mean_coordination": 4.25, "mean_bond_length_angstrom": 1.794, "formation_energy_ev_per_atom": -3.109, "static_dielectric_constant": 6.246, "refractive_index": 1.58, "tauc_gap_ev": 6.768, "bulk_modulus_gpa": 51.04, "shear_modulus_gpa": 33.431, "electronic_dielectric_constant": 2.467, "hse06_gap_between_levels_at_gamma_ev": 6.157, "failures": [], "structure_from_the_learned_potential": {"cubic_cell_side_angstrom": 11.212, "positions_angstrom": {"Al": [[10.875, 7.221, 11.116], [5.046, 9.528, 6.389], [5.284, 2.93, 4.705], [10.75, 7.687, 3.061], [9.924, 3.463, 2.76], [3.574, 3.802, 2.409], [8.048, 2.62, 0.13], [3.559, 3.756, 7.716]], "La": [[3.265, 8.386, 3.582], [6.509, 8.167, 9.882], [6.446, 5.185, 1.738], [5.18, 0.35, 8.917]], "O": [[4.092, 4.56, 6.267], [0.767, 1.405, 9.555], [10.11, 2.927, 5.013], [9.932, 3.065, 9.724], [11.202, 2.534, 7.383], [1.369, 9.258, 7.856], [1.253, 7.182, 0.599], [1.108, 9.547, 5.149], [2.953, 2.64, 10.44], [8.867, 3.553, 7.231], [2.18, 4.658, 4.365], [7.007, 1.273, 8.229], [6.036, 1.6, 3.855], [2.157, 6.358, 6.293], [9.882, 7.666, 1.431], [3.38, 9.066, 6.012], [10.184, 8.628, 7.252], [4.946, 4.121, 3.413], [2.021, 4.46, 8.108], [9.637, 0.756, 8.411], [0.598, 6.743, 8.297], [2.41, 5.194, 1.961], [4.645, 4.039, 9.252], [2.28, 0.202, 6.533], [2.964, 5.511, 10.681], [7.307, 7.255, 1.002], [10.362, 5.597, 10.718], [8.652, 1.745, 3.383], [5.741, 8.955, 4.787], [8.477, 4.595, 3.238], [5.932, 5.952, 10.361], [7.1, 3.666, 10.351], [8.103, 8.441, 5.662], [3.786, 7.358, 1.432], [8.461, 1.051, 6.005], [4.488, 3.954, 0.839], [9.428, 3.522, 0.919], [11.106, 2.123, 2.65], [4.881, 0.081, 6.465], [2.582, 2.452, 2.533], [7.932, 7.692, 8.285], [6.534, 3.406, 5.823], [1.167, 6.995, 3.379], [8.221, 5.467, 5.814], [11.134, 4.957, 6.486], [6.124, 10.483, 10.764], [1.52, 0.116, 3.269], [8.016, 10.176, 7.558], [8.209, 0.951, 10.987], [6.75, 4.917, 7.975], [11.108, 4.775, 2.815], [10.94, 9.397, 3.056], [3.765, 2.118, 5.124], [3.983, 6.586, 4.434], [8.327, 9.566, 0.467], [7.035, 0.114, 1.955], [7.95, 8.908, 3.032], [10.498, 0.237, 4.723], [9.704, 6.829, 4.11], [0.739, 3.488, 0.057], [7.065, 6.707, 3.894], [1.436, 1.006, 0.79], [7.048, 2.713, 1.61], [3.723, 2.017, 7.709], [5.326, 9.289, 8.113], [10.81, 8.437, 9.869]], "Si": [[9.429, 1.421, 4.792], [1.173, 5.598, 7.341], [10.661, 1.92, 8.777], [0.354, 10.474, 4.03], [7.416, 10.935, 0.427], [3.625, 1.116, 6.327], [7.11, 1.533, 2.732], [1.463, 2.094, 10.831], [1.326, 1.488, 2.366], [3.204, 5.536, 5.348], [7.178, 8.31, 4.356], [10.325, 3.573, 6.521], [7.513, 4.292, 6.682], [2.012, 9.811, 6.481], [0.114, 8.299, 8.356], [2.642, 6.439, 0.788], [8.267, 0.565, 7.553], [8.464, 5.853, 4.276], [3.699, 4.076, 10.652], [10.468, 4.041, 10.942], [8.343, 8.344, 1.543], [8.564, 8.675, 7.204], [6.249, 4.678, 9.466], [1.287, 5.371, 3.205]]}}, "structure_relaxed_by_dft": {"cubic_cell_side_angstrom": 11.199, "positions_angstrom": {"Al": [[10.858, 7.225, 11.109], [5.037, 9.518, 6.385], [5.274, 2.92, 4.691], [10.76, 7.672, 3.057], [9.915, 3.463, 2.757], [3.577, 3.792, 2.404], [8.049, 2.612, 0.121], [3.547, 3.753, 7.709]], "La": [[3.327, 8.422, 3.543], [6.5, 8.136, 9.851], [6.458, 5.167, 1.731], [5.182, 0.36, 8.912]], "O": [[4.098, 4.583, 6.282], [0.732, 1.398, 9.563], [10.092, 2.922, 4.993], [9.91, 3.074, 9.705], [11.191, 2.525, 7.365], [1.37, 9.242, 7.85], [1.244, 7.158, 0.6], [1.087, 9.523, 5.143], [2.925, 2.643, 10.411], [8.858, 3.543, 7.216], [2.188, 4.67, 4.38], [7.007, 1.298, 8.224], [5.993, 1.579, 3.828], [2.155, 6.374, 6.304], [9.877, 7.641, 1.439], [3.377, 9.057, 6.004], [10.172, 8.642, 7.253], [4.946, 4.118, 3.408], [2.01, 4.457, 8.112], [9.622, 0.747, 8.387], [0.574, 6.736, 8.302], [2.421, 5.181, 1.966], [4.636, 4.028, 9.239], [2.259, 0.201, 6.509], [2.959, 5.505, 10.664], [7.296, 7.259, 1.014], [10.321, 5.61, 10.701], [8.624, 1.741, 3.371], [5.745, 8.955, 4.793], [8.472, 4.582, 3.235], [5.938, 5.924, 10.357], [7.086, 3.625, 10.317], [8.111, 8.431, 5.655], [3.786, 7.34, 1.429], [8.43, 1.037, 5.988], [4.477, 3.93, 0.834], [9.403, 3.533, 0.92], [11.078, 2.109, 2.634], [4.862, 0.082, 6.456], [2.575, 2.45, 2.551], [7.937, 7.655, 8.266], [6.53, 3.391, 5.799], [1.187, 7.0, 3.37], [8.214, 5.46, 5.807], [11.12, 4.957, 6.473], [6.169, 10.459, 10.734], [1.51, 0.11, 3.274], [7.985, 10.159, 7.554], [8.259, 0.946, 10.989], [6.734, 4.903, 7.956], [11.11, 4.764, 2.812], [10.901, 9.387, 3.041], [3.747, 2.13, 5.125], [3.982, 6.608, 4.436], [8.372, 9.556, 0.48], [7.016, 0.096, 1.94], [7.94, 8.907, 3.03], [10.475, 0.234, 4.72], [9.703, 6.823, 4.103], [0.721, 3.493, 0.07], [7.063, 6.701, 3.89], [1.455, 1.0, 0.796], [7.032, 2.696, 1.59], [3.704, 2.013, 7.709], [5.321, 9.288, 8.107], [10.807, 8.454, 9.877]], "Si": [[9.402, 1.416, 4.779], [1.166, 5.602, 7.34], [10.633, 1.921, 8.759], [0.338, 10.452, 4.024], [7.455, 10.913, 0.421], [3.604, 1.12, 6.324], [7.088, 1.519, 2.717], [1.443, 2.097, 10.826], [1.322, 1.483, 2.373], [3.208, 5.558, 5.358], [7.18, 8.303, 4.356], [10.317, 3.569, 6.501], [7.503, 4.279, 6.666], [2.001, 9.79, 6.466], [0.109, 8.297, 8.359], [2.635, 6.42, 0.793], [8.246, 0.561, 7.539], [8.463, 5.846, 4.27], [3.688, 4.065, 10.634], [10.439, 4.054, 10.926], [8.353, 8.331, 1.551], [8.556, 8.665, 7.199], [6.238, 4.651, 9.447], [1.298, 5.372, 3.213]]}}, "run_times": ["melt and quench on the learned potential PET-MAD-S 1.6 (with VASP's single points, to correct its pressure), 6 runs (99 to 102 atoms): 3,065 to 5,048 s each on 4 vCPUs (Intel Xeon).", "r²SCAN+rVV10 relaxation in VASP, 6 runs (99 to 102 atoms): 400 to 769 s each on 16 vCPUs (AMD EPYC).", "r²SCAN response to a field in VASP, 4 runs (99 to 102 atoms): 812 to 1,872 s each on 16 vCPUs (AMD EPYC, Intel Xeon).", "r²SCAN+rVV10 force constants in VASP, 4 runs (99 to 102 atoms): 610 to 1,129 s each on 16 vCPUs (AMD EPYC).", "r²SCAN+rVV10 elastic constants in VASP, 5 runs (99 to 102 atoms): 826 to 1,366 s each on 16 vCPUs (AMD EPYC, Intel Xeon).", "HSE06 levels in VASP, 4 runs (99 to 102 atoms): 158 to 233 s each on 16 vCPUs (AMD EPYC, Intel Xeon).", "r²SCAN optical spectrum in VASP, 4 runs (99 to 102 atoms): 458 to 784 s each on 16 vCPUs (AMD EPYC, Intel Xeon).", "r²SCAN response to a field in VASP (again, by damped steps, as the Born charges had missed their sum rule) (99 atoms): 1,349 s on 16 vCPUs (Intel Xeon).", "r²SCAN+rVV10 elastic constants in VASP, with no result: 1,420 s on 16 vCPUs (Intel Xeon)."]}